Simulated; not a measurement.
{"formula": "Nb2C", "space_group": "Pnma", "property": "relaxed structure and ground state", "method": {"name": "PBE+D3", "program": "dft", "in_general": "The crystal is relaxed with density functional theory in a plane-wave PAW code, using PBE+D3, with spin. That is PBE, a GGA functional, with the D3(BJ) correction for dispersion forces. DFT starts from a learned potential's guess (PET-MAD or PET-OMat) where that lies near the starting structure, and from the starting structure too where the guess goes far. A few collinear magnetic orders are tried wherever a moment survives, and the relaxation keeps the starting symmetry unless such an order lowers it. All this is at 0 K, for perfectly ordered crystals, without zero-point energy, spin–orbit coupling or a Hubbard U.", "caveats": ["This is the form with its C ordered in Pnma. Other orderings have been reported."]}, "values": {"volume_Å3_per_atom": 13.73, "density_g_per_cm3": 7.97, "formation_energy_eV_per_atom": -0.522, "band_gap_eV": 0.0, "magnetic_order": "none"}, "structure": {"cell": {"a": 10.865, "b": 3.071, "c": 4.939}, "sites": [["Nb", "4c", 0.0453, 0.25, 0.2475], ["Nb", "4c", 0.2037, 0.25, 0.735], ["C", "4c", 0.3754, 0.25, 0.4911]], "relaxed_in": "PBE+D3", "starting_structure": "a calculated one from the Materials Project", "before_relaxation": {"space_group": "Pnma", "cell": {"a": 11.036, "b": 3.106, "c": 4.992}, "sites": [["Nb", "4c", 0.0463, 0.25, 0.2464], ["Nb", "4c", 0.203, 0.25, 0.7335], ["C", "4c", 0.3755, 0.25, 0.4896]]}}, "notes_on_the_results": {"notes": ["Relaxed Nb₂C: space group Pnma, 12 atoms in the primitive cell, 13.73 Å³ per atom, 7.97 g/cm³", "Neighbours: Nb1 has 3 C (2 at 2.17 and 1 at 2.19 Å) and 12 Nb at 2.96 to 3.13 Å. Nb2 has 3 C (2 at 2.17 and 1 at 2.22 Å) and 12 Nb at 2.96 to 3.13 Å. C has 6 Nb (4 at 2.17, 1 at 2.19 and 1 at 2.22 Å) [CNb₆ octahedron].", "Formation energy: −0.522 eV per atom, from bcc Nb (space group Im-3m) and graphite (space group P6_3/mmc).", "Magnetism: no moments. No lower state came from starting with parallel spins.", "Band gap (PBE+D3): none, as the valence and conduction bands overlap, by at least 0.64 eV. The density of states at the Fermi level, averaged over about 0.1 eV, is 0.28 per eV per atom."]}, "run_times": {"this_calculation": ["PBE+D3 single point, 5 runs (12 atoms): from 9 s (216 k-points, light settings) to 23 s (560 k-points) on 4 vCPUs (Intel Xeon), summing to 86 s.", "PBE+D3 relaxation (12 atoms, 240 k-points, 6 steps): 11 s on 16 vCPUs (Intel Xeon).", "PBE+D3 single point with band energies, 2 runs (12 atoms, 264 k-points): 6 s (bands at 258 k-points) and 16 s (bands at 768 k-points) on 16 vCPUs (AMD EPYC).", "PBE+D3 single point with band energies, 2 runs (12 atoms, 264 k-points): 13 s (bands at 15 k-points) and 16 s (bands at 57 k-points) on 4 vCPUs (Intel Xeon).", "s-dftd3, D3 dispersion energies at several volumes (12 atoms): 1 s on 4 vCPUs (Intel Xeon).", "Together these used 17 vCPU-minutes."]}}